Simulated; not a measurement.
{"formula": "NiRh3Zn2", "space_group": "Cmmm", "property": "relaxed structure and formation energy", "method": {"name": "r²SCAN", "program": "dft", "known_error": "On magnetic metals in our tests, it missed measured formation enthalpies by 0.08 eV per atom and volumes by 2% on average. Its competing phases and elements may have used any of our builds. Put on one zero, their energies agreed within 0.13 meV per atom in nine of ten, but about one magnetic run in fifty ended in another state."}, "notes": ["A learned potential took the relaxation's first steps, and DFT finished it. No distortion of lower symmetry was looked for, except any that an order of spins or orbitals brings, so the crystal may be unstable against one.", "The hull is built from a list of measured and predicted phases of these elements, in the same method. Most of those were relaxed by a learned potential and then loosely by DFT, which in a few left the potential's cell as it was.", "In our tests the cohesive energies of 22 transition metals missed by 0.4 eV per atom on average, and a compound carries its elements' errors in proportion.", "The states at the Fermi level are averaged over about 0.1 eV.", "A label such as Rh1 counts that element's sites, in the structure's order.", "The formation energy is relative to ferromagnetic fcc Ni, fcc Rh and hcp Zn.", "Our list of phases has no other structure of this formula, so none was compared.", "r²SCAN can give a metal moments that are too large, or that the real one lacks, and can choose the wrong order."], "structure": {"cell": {"a": 4.188, "b": 12.581, "c": 5.945}, "sites": [["Ni", "4i", 0, 0.1648, 0], ["Rh", "4k", 0, 0, 0.2473], ["Rh", "8n", 0, 0.3312, 0.2434], ["Zn", "2b", 0.5, 0, 0], ["Zn", "2c", 0.5, 0, 0.5], ["Zn", "4j", 0, 0.1666, 0.5]], "relaxed_in": "r²SCAN", "before_relaxation": {"source": "a calculated one from the Alexandria database", "space_group": "Cmmm", "cell": {"a": 4.245, "b": 12.746, "c": 6.02}, "sites": [["Ni", "4i", 0, 0.1651, 0], ["Rh", "4k", 0, 0, 0.2468], ["Rh", "8n", 0, 0.331, 0.2427], ["Zn", "2b", 0.5, 0, 0], ["Zn", "2c", 0.5, 0, 0.5], ["Zn", "4j", 0, 0.1663, 0.5]]}}, "values": {"formation_energy_eV_per_atom": -0.262, "energy_above_hull_meV_per_atom": 29, "cohesive_energy_eV_per_atom": 4.25, "band_gap_eV": 0.0, "states_at_fermi_level_per_eV_per_atom": 0.49, "unenhanced_sommerfeld_coefficient_mJ_per_K2_per_mol_of_atoms": 1.17, "density_g_per_cm3": 10.56, "volume_Å3_per_atom": 13.05, "magnetic_order": "ferromagnetic", "kind_of_order_is_decided_in_this_method": true, "net_moment_μB_per_formula_unit": 2.4, "dimensions_of_bonding": 3, "is_polar": false, "nearest_neighbours_Å": {"Ni–Rh": 2.54, "Rh–Zn": 2.56}, "neighbours": {"Ni": "8 Rh (2 at 2.54 and 6 at 2.55 Å) and 4 Zn (2 at 2.95 and 2 at 2.97 Å)", "Rh1": "2 Ni at 2.54 Å, 6 Zn (2 at 2.56 and 4 at 2.58 Å) and 6 Rh (1 at 2.94, 4 at 2.98 and 1 at 3.00 Å)", "Rh2": "3 Ni at 2.55 Å, 5 Zn (2 at 2.57, 2 at 2.59 and 1 at 2.61 Å) and 6 Rh at 2.89 to 3.05 Å", "Zn1": "8 Rh (4 at 2.56 and 4 at 2.57 Å), 4 Ni at 2.95 Å and 2 Zn at 2.97 Å", "Zn2": "8 Rh (4 at 2.58 and 4 at 2.61 Å) and 6 Zn (4 at 2.96 and 2 at 2.97 Å)", "Zn3": "8 Rh (2 at 2.57, 2 at 2.58 and 4 at 2.59 Å), 4 Zn (2 at 2.96 and 2 at 2.97 Å) and 2 Ni at 2.97 Å"}, "shortest_distances_of_other_pairs_Å": {"Ni–Ni": 3.0}, "lowest_mixture_of_other_formulas": [{"formula": "RhZn", "space_group": "Pm-3m", "share_of_atoms": 0.667, "formation_energy_eV_per_atom": -0.436, "structure_is_from": "the Materials Project"}, {"formula": "Ni4Rh", "space_group": "I4/m", "share_of_atoms": 0.208, "formation_energy_eV_per_atom": -0.002, "structure_is_from": "Alexandria"}, {"formula": "Rh", "share_of_atoms": 0.125}], "energy_above_that_mixture_meV_per_atom": 29}, "run_times": {"relaxation_and_ground_state": ["The learned potential PET-OMat, first guess at the structure, which DFT may not use (12 atoms): 9 s on 4 vCPUs (AMD EPYC).", "r²SCAN single point, 6 runs (12 atoms): from 15 s (192 k-points, light settings) to 33 s (192 k-points, spin-polarised, light settings) on 4 vCPUs (Intel Xeon), summing to 2.6 min.", "r²SCAN single point, 25 runs (spin-polarised): from 9 s to 44 s (both of those: 24 atoms, 96 k-points, light settings) on 16 vCPUs, summing to 7.2 min.", "r²SCAN relaxation, 2 runs (spin-polarised): 25 s (24 atoms, 162 k-points, 4 steps) and 32 s (12 atoms, 270 k-points, 6 steps) on 16 vCPUs.", "r²SCAN single point with band energies (12 atoms, 576 k-points, bands at 244 k-points, spin-polarised): 26 s on 16 vCPUs (AMD EPYC).", "Together these used 2.5 vCPU-hours."]}}